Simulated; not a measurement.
{"formula": "KNaTiO3", "space_group": "C2/c", "property": "Seebeck coefficient against doping and temperature", "of": {"carriers": "holes"}, "method": {"name": "Boltzmann equation at a constant relaxation time, on r²SCAN's bands with spin–orbit coupling", "program": "The DFT code and BoltzTraP2 26.3.1", "known_error": "In our only tests with gaps over 1 eV in r²SCAN, on three oxides and TiCoSb, whose gaps reach 2.2 eV, it fell short of all 14 measured coefficients, typically by a third."}, "notes": ["BoltzTraP2 interpolated the bands from 165 k-points that symmetry leaves distinct, and misses further points near the edges by about 1 meV.", "Each mass is that of one parabolic band with as many holes and the same conductivity or Seebeck coefficient.", "While one sign of carrier conducts, the coefficient depends on how the relaxation time changes with energy, and not on its length. The second set of values has scattering in proportion to the density of states, which in doped crystals missed measurements by more, nearly always falling short, and sometimes had the wrong sign.", "Doping only moves the Fermi level in the static crystal's bands, which is crude at 10²¹ per cm³. Phonon drag and polarons are left out, and whether the crystal can be so doped or so heated isn't calculated.", "The remaining notes are on the crystal's structure and ground state.", "In a wide-gap oxide of Ti, V, Nb, Ta, Mo or W, the gap in r²SCAN is typically 0 to 15% below the measured edge of absorption, by our tests."], "caution": "Some of these results are doubtful; see the notes after them.", "values": {"net_doping_per_cm3": [1e+18, 1e+19, 1e+20, 1e+21], "seebeck_coefficient_microvolt_per_K": {"300 K": [664, 466, 270, 99], "600 K": [761, 563, 366, 184], "900 K": [826, 628, 430, 241]}, "seebeck_coefficient_with_scattering_by_density_of_states_microvolt_per_K": {"300 K": [615, 418, 224, 49], "600 K": [697, 499, 301, 114], "900 K": [753, 555, 357, 166]}, "seebeck_coefficient_by_axis_microvolt_per_K": {"best conducting": {"300 K": [672, 474, 279, 115], "600 K": [775, 577, 380, 196], "900 K": [835, 637, 439, 248]}, "second": {"300 K": [654, 456, 258, 73], "600 K": [735, 536, 339, 156], "900 K": [801, 602, 405, 217]}, "third": {"300 K": [636, 439, 246, 105], "600 K": [820, 622, 428, 271], "900 K": [912, 714, 517, 327]}}, "conductivity_over_relaxation_time_1e18_per_ohm_m_s": {"300 K": [0.0099, 0.099, 0.97, 7.9], "600 K": [0.0074, 0.074, 0.73, 6.5], "900 K": [0.0057, 0.057, 0.57, 5.3]}, "conductivity_over_relaxation_time_by_axis_1e18_per_ohm_m_s": {"best conducting": {"300 K": [0.016, 0.16, 1.6, 14], "600 K": [0.013, 0.13, 1.3, 12], "900 K": [0.011, 0.11, 1.1, 10]}, "second": {"300 K": [0.013, 0.13, 1.3, 9.1], "600 K": [0.0083, 0.082, 0.81, 6.5], "900 K": [0.0056, 0.056, 0.56, 4.9]}, "third": {"300 K": [0.00059, 0.0059, 0.055, 0.37], "600 K": [0.00047, 0.0047, 0.046, 0.45], "900 K": [0.00053, 0.0053, 0.053, 0.54]}}, "fermi_level_below_the_valence_band_top_eV": {"300 K": [-0.14, -0.08, -0.02, 0.08], "600 K": [-0.34, -0.22, -0.1, 0.04], "900 K": [-0.57, -0.39, -0.21, -0.02]}, "conductivity_mass_in_electron_masses": {"300 K": [2.8, 2.9, 2.9, 3.5], "600 K": [3.8, 3.8, 3.9, 4.4], "900 K": [4.9, 4.9, 5.0, 5.3]}, "seebeck_mass_in_electron_masses": {"300 K": [3.7, 3.7, 3.7, 3.6], "600 K": [4.0, 4.0, 4.0, 4.2], "900 K": [4.4, 4.4, 4.4, 4.5]}, "highest_power_factor_over_relaxation_time_1e10_W_per_m_K2_s": {"300 K": 9.1, "600 K": 22, "900 K": 31}, "doping_at_that_power_factor_per_cm3": {"300 K": 4e+20, "600 K": 1e+21, "900 K": 1e+21}, "seebeck_coefficient_at_that_power_factor_microvolt_per_K": {"300 K": 164, "600 K": 184, "900 K": 241}, "gap_of_these_bands_eV": 4.14}, "structure": {"cell": {"a": 5.763, "b": 10.953, "c": 5.457, "beta": 97.42}, "sites": [["K", "4e", 0, 0.237, 0.25], ["Na", "4e", 0, 0.9227, 0.25], ["Ti", "4e", 0, 0.5532, 0.25], ["O", "4e", 0, 0.7142, 0.25], ["O", "8f", 0.215, 0.4755, 0.4959]], "relaxed_in": "r²SCAN", "starting_structure": "a calculated one from the Materials Project"}, "ground_state": {"method": "r²SCAN", "program": "dft", "energy_above_hull_meV_per_atom": 0, "magnetic_order": "none"}, "notes_on_the_results": {"notes": ["The bands have a gap of 4.14 eV, against a gap of 4.14 eV without spin–orbit coupling.", "Within 0.3 eV of their top, the valence bands have maxima at the zone-boundary point k = (0, 1, 0) (one valley) and at Γ (one valley, shared by 2 bands, 0.20 eV lower). Here k is in the reciprocal axes of the conventional cell. Valleys with a barrier of under 15 meV between them count as one.", "The values without an axis are for grains of all orientations side by side. In so low a symmetry the axes are the conductivity's principal ones, which are found anew at each doping and temperature. It can conduct under 5% as well along the third as it does at best, so the coefficient there is of little use.", "The highest power factor is sought among the dopings of 10¹⁷ to 10²¹ per cm³ that give the coefficient the carriers' own sign, and leave the Fermi level within 0.5 eV of the gap. At 600 and 900 K it is still rising at one of those limits."]}, "run_times": {"this_property": ["r²SCAN+SOC single point with band energies, 2 runs (12 atoms, 64 k-points): 17 s (bands at 77 k-points) and 33 s (bands at 116 k-points) on 16 vCPUs (AMD EPYC).", "BoltzTraP2, band interpolation and Boltzmann transport (12 atoms, 12 bands, 165 irreducible k-points): 6 s on 4 vCPUs (Intel Xeon).", "BoltzTraP2, band interpolation and search for valleys (12 atoms, 12 bands, 165 irreducible k-points): 2 s on 4 vCPUs (Intel Xeon).", "Together these used 14 vCPU-minutes."]}}